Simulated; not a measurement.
{"formula": "RbC3O3N7", "space_group": "Pca2_1", "property": "orbital make-up of the electronic states", "method": {"name": "r²SCAN, with Löwdin's projections of the states", "program": "our DFT code", "known_error": "In our tests on 61 crystals, our DFT code and VASP agreed within 0.05 eV on a centre and 1 point on a share nine times in ten, but another choice of orbitals often changes a share by 10 to 60% of itself, and typically moves a centre by 0.1 eV, or by 0.3 for an early metal's d and 0.7 for a metal's p."}, "notes": ["Our DFT code projects the states on free atoms' orbitals, made orthogonal by Löwdin's method, and our own script averages over energy, so counts and shares are approximate.", "A shell's centre is the mean energy of the middle 80% of its filled states, over all its element's atoms, and its marks are the means around their 10% and 90% points. Its count includes its share of the bonds, so a formally empty shell has one too.", "Energies are from the valence-band top, and states are counted down to −12 eV, or −17 for Rb 4p. A shell may have gaps between its marks, so its centre is a mean and needn't be a level. Weight in a distant band can pull a mark far out, and the centre too.", "The shares of the highest filled and the lowest empty state are means over any states that are degenerate with them. Those within 0.3 eV can differ, since a flatter band nearby can outweigh that state.", "The rest of the states lies in shells that aren't named, such as most elements' outer s, or in no orbital, as between the atoms. Most metals' empty p shells aren't projected on, so their neighbours' counts and shares take in part of that weight.", "These states are calculated without spin–orbit coupling, which would split Rb 4p.", "The remaining notes are on the crystal's structure and ground state.", "The gap in r²SCAN is typically 20 to 30% too narrow, by our tests."], "caution": "Some of these results are doubtful; see the notes after them.", "structure": {"cell": {"a": 10.281, "b": 10.024, "c": 7.4}, "sites": [["Rb", "4a", 0.088, 0.1255, 0], ["C", "4a", 0.0268, 0.6152, 0], ["C", "4a", 0.1501, 0.6345, 0.9158], ["C", "4a", 0.2082, 0.7505, 0.8322], ["O", "4a", 0.1165, 0.2366, 0.3785], ["O", "4a", 0.1342, 0.4397, 0.0336], ["O", "4a", 0.1383, 0.2896, 0.6609], ["N", "4a", 0.0191, 0.4976, 0.0724], ["N", "4a", 0.0839, 0.2964, 0.5148], ["N", "4a", 0.1428, 0.8563, 0.7688], ["N", "4a", 0.1494, 0.8843, 0.2372], ["N", "4a", 0.1629, 0.7655, 0.3142], ["N", "4a", 0.2154, 0.5235, 0.9396], ["N", "4a", 0.2348, 0.9386, 0.7098]], "relaxed_in": "r²SCAN", "starting_structure": "a measured one from the Crystallography Open Database"}, "values": {"filled_shells": {"Rb 4p": {"electrons_per_atom": 6.0, "centre_eV": -8.27, "lower_mark_eV": -8.6, "upper_mark_eV": -7.8}, "C 2p": {"electrons_per_atom": 2.4, "centre_eV": -5.74, "lower_mark_eV": -10.8, "upper_mark_eV": -0.9}, "O 2p": {"electrons_per_atom": 4.1, "centre_eV": -4.24, "lower_mark_eV": -8.7, "upper_mark_eV": -1.4}, "N 2p": {"electrons_per_atom": 3.1, "centre_eV": -3.59, "lower_mark_eV": -9.2, "upper_mark_eV": -0.4}}, "shares_within_0.3_eV_of_the_valence_band_top_percent": {"N 2p": 66, "C 2p": 23, "O 2p": 5, "the rest": 6}, "shares_within_0.3_eV_of_the_conduction_band_bottom_percent": {"O 2p": 52, "N 2p": 42, "C 2p": 3, "the rest": 3}, "shares_of_the_highest_filled_state_percent": {"N 2p": 61, "C 2p": 30, "O 2p": 7, "the rest": 2}, "shares_of_the_lowest_empty_state_percent": {"O 2p": 51, "N 2p": 43, "C 2p": 3, "the rest": 3}}, "ground_state": {"method": "r²SCAN", "program": "our DFT code", "energy_above_hull_meV_per_atom": 703, "magnetic_order": "none"}, "notes_on_the_results": {"notes": ["What a shell has below the lowest energy that is counted, as in the 2s bands of N, O and F, is left out, so its count can be short. That limit may run through a band here, so the marks and centres of C 2p may depend on it.", "The highest energy at which Rb 4p holds most of the states is −8.07 eV, with no empty range between that and the next filled states."]}, "run_times": {"this_property": ["Our DFT code, r²SCAN single point with density of states (56 atoms, 36 k-points, 288-point k-mesh for the density of states): 5.4 min on 16 vCPUs (AMD EPYC)."]}}